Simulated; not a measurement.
{"material": "amorphous SiO₂/largely crystalline HfO₂ with an oxide layer of 75% Ba and 25% V", "family": "dipole layers between amorphous silica and largely crystalline hafnia", "design": {"dopant": "V", "codopant": "Ba", "share": 75}, "added_cations_1e14_per_cm2": {"Ba": 5.44, "V": 1.81}, "method": "Learned potentials made this structure. NEP89 quenched the two films, and PET-MAD relaxed them, and then, with every mass set to 25 u, melted the middle of the stack at 5000 K, held it at 3200 K for 4.5 ps, cooled it to 1400 K in 9 ps and then to 100 K, and relaxed it. r²SCAN at 500 eV (PAW, Γ point, dipole correction) then relaxed it for up to 12 steps, towards 0.12 eV/Å. Atoms tagged 0 stayed where the potentials put them, and those tagged 2 moved as one body. The undoped stacks' and crystalline oxides' values were calculated beforehand in the DFT code, with the same PAW files. A threshold shift is the vacuum step of a blank, which is the same stack with a layer of HfO₂, less this stack's.", "check_against_measurements": "This method missed its check: for six elements, differences between mean shifts were 0.32 V off, where 0.25 was allowed and predicting no change gives 0.44. That supports a large change's direction, and not its size. The other quantities are unchecked. No measured shift was compared for Ba. No measured shift was compared for V.", "limits": "There is no silicon channel, gate metal or fixed charge, and the layer was put at the interface by hand. The potentials have no explicit long-range electrostatics. PET-MAD's energies favour large dipoles more than r²SCAN's do, so it probably exaggerates differences between layers. The slab's free faces can set its gap. The melt's height is fixed by an assumed volume for each oxide, which the added thickness mostly repeats.", "note": "This is one small glass. Its step scatters from glass to glass by 0.6 to 1.2 V, depending on the layer, so only the mean of many is a prediction. A state's shares are as the DFT code divides it among the atoms, and another division would give other shares.", "zero_of_the_shifts": "The blank only adds HfO₂ to HfO₂, which should shift nothing, yet its vacuum step lies 0.26 ± 0.05 V from that of the stack with no layer, for an unknown cause. So the zero of these shifts is unsure by about that much, and those from the blank were mostly more negative than the measured ones.", "threshold_shift_of_all_cells_V": {"mean": -1.229, "standard_error": 0.091, "cells": 128, "mean_from_the_stack_with_no_layer": -0.965}, "r2SCAN": {"vacuum_step_hafnia_less_silica_eV": 0.844, "slab_gap_eV": 2.694, "highest_filled_state_shares": {"O": 0.94, "Si": 0.0, "Hf": 0.03, "Ba": 0.03, "V": 0.0}, "lowest_empty_state_shares": {"O": 0.28, "Si": 0.01, "Hf": 0.01, "Ba": 0.01, "V": 0.69}, "threshold_shift_V": -1.298, "largest_force_left_eV_per_angstrom": 0.976, "dopants": {"Ba": {"effective_coordination_number": 5.77, "oxygen_bond_angstrom": 2.733, "share_of_its_oxygens_on_Si": 0.38, "share_of_its_oxygens_on_Hf": 0.5}, "V": {"effective_coordination_number": 3.81, "oxygen_bond_angstrom": 1.707, "share_of_its_oxygens_on_Si": 0.14, "share_of_its_oxygens_on_Hf": 0.14}}, "Si_O_Si_bridges": 45, "oxygens_on_one_Si": 6, "O_O_bonds": 0}, "structure_from_the_learned_potentials": {"cell_angstrom": [10.5, 10.5, 30.0], "elements": "O O Si Si Si O O O Si O O Si O O Si O Si O Si Si O O O O O Si O Si O O O O Si O Si Si O O Si O O O O Si O O O O O O Si O O Si O O O O O O Si O Si O Si Si O O O Si Si O O O O O O O Hf O O Hf O Hf O Hf Hf O Hf O Hf Hf O O Hf O O O Hf O O O O O O Hf O O Hf O O Hf O O Hf O Hf O Hf O Hf Hf Hf O Hf O Hf O O O Hf O O O O O O O O O Hf O O Hf O O O O O O Ba V O O V Ba Ba O Ba O O Ba Ba", "tags": "1110001110011001101110100001111000000010001001111010111100111110101110002211112111212211122112112221222112211121111121111221221112121211221111121111111111111111111", "positions_angstrom": [[4.286, 9.152, 10.457], [9.702, 0.634, 10.727], [1.094, 6.445, 10.98], [5.177, 0.056, 6.903], [10.236, 8.836, 7.288], [8.065, 0.122, 8.602], [3.248, 3.722, 12.201], [1.717, 0.291, 10.576], [6.636, 1.276, 12.455], [1.141, 4.42, 7.682], [4.697, 5.555, 5.722], [1.811, 3.442, 11.522], [2.779, 0.76, 14.48], [2.021, 5.082, 5.317], [1.091, 3.98, 6.116], [0.235, 0.272, 15.252], [4.114, 7.634, 11.016], [6.965, 6.523, 6.865], [9.062, 9.987, 9.736], [4.787, 5.062, 9.475], [1.06, 6.356, 9.362], [5.476, 10.496, 8.466], [8.278, 6.621, 9.347], [4.266, 1.364, 6.503], [8.49, 2.088, 6.873], [3.159, 6.142, 5.848], [2.283, 10.496, 5.532], [5.054, 0.043, 10.035], [1.003, 4.868, 11.504], [1.852, 2.802, 10.012], [4.81, 6.628, 9.905], [9.384, 10.019, 6.492], [2.674, 8.983, 6.046], [4.204, 9.258, 6.623], [2.622, 1.268, 6.516], [8.585, 3.684, 6.529], [8.774, 4.814, 7.709], [2.877, 6.382, 7.435], [2.464, 1.346, 9.618], [6.706, 0.15, 6.296], [2.934, 7.616, 5.164], [1.292, 8.655, 6.877], [1.893, 8.738, 14.728], [8.154, 0.487, 7.024], [1.854, 2.555, 5.937], [8.334, 8.886, 10.689], [3.205, 4.74, 9.372], [6.252, 0.444, 11.04], [5.401, 4.062, 10.598], [9.471, 7.399, 7.096], [4.905, 3.755, 12.154], [7.084, 4.106, 5.938], [7.498, 6.54, 11.802], [0.59, 0.721, 11.649], [7.867, 2.298, 12.206], [5.002, 7.46, 12.342], [10.009, 3.853, 5.683], [5.543, 4.683, 8.086], [0.71, 10.212, 12.871], [10.11, 7.04, 11.34], [8.554, 7.284, 10.825], [5.592, 4.978, 12.975], [1.518, 10.312, 14.36], [2.164, 1.002, 8.075], [6.219, 6.526, 12.941], [2.068, 5.464, 8.498], [0.775, 2.306, 12.163], [4.008, 1.3, 10.044], [5.338, 2.308, 12.678], [8.352, 6.4, 7.728], [6.032, 5.204, 6.612], [10.206, 9.215, 8.869], [9.37, 3.279, 23.192], [1.864, 10.14, 22.573], [1.712, 1.628, 21.028], [0.251, 4.026, 15.472], [0.137, 8.737, 17.252], [7.533, 9.156, 21.126], [3.307, 8.54, 23.021], [7.786, 6.822, 19.464], [7.787, 4.447, 21.186], [9.277, 8.297, 18.671], [9.949, 8.623, 24.836], [5.972, 3.736, 21.915], [1.895, 1.545, 24.498], [3.076, 1.503, 22.835], [0.448, 10.396, 20.907], [4.968, 5.639, 21.873], [6.349, 7.587, 20.723], [4.124, 3.322, 22.987], [8.682, 1.36, 22.987], [0.313, 0.239, 17.288], [1.518, 6.278, 16.431], [6.806, 4.696, 23.732], [5.887, 10.454, 21.803], [4.29, 1.198, 21.05], [9.761, 6.973, 22.95], [7.208, 7.686, 24.763], [5.932, 6.56, 23.811], [5.046, 6.862, 19.243], [9.875, 10.115, 22.696], [1.5, 3.495, 22.698], [1.976, 8.591, 24.651], [6.784, 1.894, 22.239], [9.216, 1.432, 17.208], [0.621, 6.866, 24.411], [1.718, 6.755, 22.713], [5.165, 9.272, 20.143], [1.13, 6.792, 20.622], [2.46, 5.063, 21.012], [1.887, 4.97, 24.721], [3.098, 1.376, 19.329], [6.88, 1.339, 19.257], [7.742, 3.69, 18.474], [8.73, 1.825, 19.13], [9.516, 1.492, 21.103], [8.715, 5.183, 22.952], [9.043, 5.524, 17.024], [1.077, 3.533, 20.647], [3.438, 8.546, 17.128], [3.954, 5.125, 19.487], [3.018, 5.116, 23.012], [0.507, 3.328, 24.392], [2.492, 6.675, 19.07], [8.377, 8.483, 23.358], [9.891, 1.363, 24.68], [8.906, 5.075, 19.454], [5.261, 3.666, 20.06], [0.048, 8.474, 20.6], [7.374, 10.276, 23.356], [3.541, 8.446, 19.246], [9.911, 5.154, 24.732], [10.318, 6.515, 19.023], [5.392, 8.331, 22.574], [7.423, 6.823, 22.361], [2.179, 10.032, 19.474], [3.937, 6.706, 24.073], [4.303, 10.464, 23.259], [4.467, 1.366, 17.942], [2.565, 3.404, 19.214], [5.921, 2.794, 18.117], [2.889, 8.073, 21.126], [4.617, 4.486, 17.69], [0.683, 10.213, 24.286], [9.796, 10.416, 19.134], [2.514, 7.201, 11.319], [3.795, 6.794, 15.204], [7.904, 8.525, 17.269], [6.246, 2.476, 16.201], [10.288, 5.151, 21.175], [8.786, 8.763, 14.888], [10.378, 5.61, 15.954], [1.802, 1.414, 17.642], [6.775, 7.032, 14.313], [2.593, 7.595, 15.924], [6.404, 6.4, 16.87], [8.804, 3.554, 10.532], [6.884, 0.343, 13.719], [8.484, 2.642, 15.117], [9.888, 6.444, 14.618], [10.164, 3.391, 19.247], [5.053, 0.192, 15.651], [2.672, 3.38, 16.253]]}, "structure_after_r2SCAN": {"cell_angstrom": [10.5, 10.5, 30.0], "elements": "O O Si Si Si O O O Si O O Si O O Si O Si O Si Si O O O O O Si O Si O O O O Si O Si Si O O Si O O O O Si O O O O O O Si O O Si O O O O O O Si O Si O Si Si O O O Si Si O O O O O O O Hf O O Hf O Hf O Hf Hf O Hf O Hf Hf O O Hf O O O Hf O O O O O O Hf O O Hf O O Hf O O Hf O Hf O Hf O Hf Hf Hf O Hf O Hf O O O Hf O O O O O O O O O Hf O O Hf O O O O O O Ba V O O V Ba Ba O Ba O O Ba Ba", "tags": "1110001110011001101110100001111000000010001001111010111100111110101110002211112111212211122112112221222112211121111121111221221112121211221111121111111111111111111", "positions_angstrom": [[4.214, 9.123, 10.376], [9.646, 0.732, 10.658], [1.009, 6.471, 10.912], [5.177, 0.056, 6.903], [10.236, 8.836, 7.288], [8.065, 0.122, 8.602], [3.198, 3.763, 12.178], [1.65, 0.325, 10.637], [6.415, 1.079, 12.612], [1.141, 4.42, 7.682], [4.697, 5.555, 5.722], [1.786, 3.463, 11.466], [2.255, 0.461, 14.644], [2.021, 5.082, 5.317], [1.091, 3.98, 6.116], [-0.27, -0.208, 15.306], [4.003, 7.62, 10.928], [6.965, 6.523, 6.865], [9.065, 10.036, 9.728], [4.767, 5.04, 9.456], [1.02, 6.361, 9.302], [5.476, 10.496, 8.466], [8.162, 6.707, 9.317], [4.266, 1.364, 6.503], [8.49, 2.088, 6.873], [3.159, 6.142, 5.848], [2.283, 10.496, 5.532], [5.026, 0.013, 10.034], [1.001, 4.904, 11.47], [1.855, 2.802, 9.985], [4.745, 6.616, 9.846], [9.384, 10.019, 6.492], [2.674, 8.983, 6.046], [4.204, 9.258, 6.623], [2.622, 1.268, 6.516], [8.585, 3.684, 6.529], [8.774, 4.814, 7.709], [2.877, 6.382, 7.435], [2.426, 1.325, 9.637], [6.706, 0.15, 6.296], [2.934, 7.616, 5.164], [1.292, 8.655, 6.877], [1.377, 8.432, 14.367], [8.154, 0.487, 7.024], [1.854, 2.555, 5.937], [8.337, 8.946, 10.699], [3.182, 4.725, 9.364], [6.168, 0.323, 11.123], [5.334, 4.014, 10.562], [9.471, 7.399, 7.096], [4.843, 3.668, 12.096], [7.084, 4.106, 5.938], [7.351, 6.661, 11.802], [0.459, 0.796, 11.638], [7.714, 2.014, 12.643], [4.799, 7.359, 12.291], [10.009, 3.853, 5.683], [5.543, 4.683, 8.086], [0.332, 10.272, 12.841], [9.998, 6.976, 11.258], [8.449, 7.341, 10.793], [5.641, 4.85, 12.895], [0.997, 10.052, 14.355], [2.164, 1.002, 8.075], [6.024, 6.478, 12.893], [2.068, 5.464, 8.498], [0.762, 2.366, 12.169], [3.97, 1.254, 10.044], [5.172, 2.213, 12.633], [8.352, 6.4, 7.728], [6.032, 5.204, 6.612], [10.206, 9.215, 8.869], [7.983, 3.002, 23.052], [0.477, 9.862, 22.433], [0.353, 1.317, 20.843], [-0.637, 3.926, 14.575], [-1.134, 8.411, 17.181], [6.173, 8.905, 20.972], [1.92, 8.263, 22.881], [6.426, 6.559, 19.297], [6.402, 4.158, 21.06], [7.959, 8.04, 18.56], [8.562, 8.346, 24.696], [4.561, 3.445, 21.811], [0.508, 1.268, 24.358], [1.689, 1.226, 22.695], [-0.935, 10.125, 20.819], [3.571, 5.346, 21.77], [4.994, 7.348, 20.582], [2.737, 3.044, 22.847], [7.294, 1.083, 22.847], [-0.661, -0.103, 17.301], [0.668, 6.065, 15.986], [5.418, 4.418, 23.592], [4.492, 10.177, 21.704], [2.952, 0.975, 20.937], [8.374, 6.696, 22.81], [5.82, 7.409, 24.623], [4.545, 6.282, 23.671], [3.685, 6.616, 19.148], [8.488, 9.837, 22.556], [0.112, 3.218, 22.558], [0.589, 8.314, 24.511], [5.412, 1.611, 22.075], [8.179, 1.047, 17.0], [-0.766, 6.589, 24.271], [0.331, 6.478, 22.573], [3.788, 9.046, 19.996], [-0.233, 6.515, 20.468], [1.081, 4.834, 20.871], [0.5, 4.693, 24.581], [1.827, 1.166, 19.16], [5.676, 1.175, 18.894], [6.529, 3.626, 18.098], [7.546, 1.497, 18.896], [8.14, 1.197, 20.946], [7.327, 4.906, 22.812], [8.174, 5.351, 16.086], [-0.25, 3.256, 20.519], [2.486, 8.192, 16.942], [2.593, 4.876, 19.334], [1.631, 4.839, 22.872], [-0.88, 3.051, 24.252], [1.12, 6.43, 18.905], [6.99, 8.206, 23.218], [8.504, 1.086, 24.54], [7.52, 4.796, 19.475], [3.98, 3.464, 19.9], [-1.307, 8.198, 20.444], [5.987, 9.999, 23.216], [2.202, 8.161, 19.076], [8.524, 4.876, 24.592], [8.9, 6.176, 18.866], [4.004, 8.054, 22.434], [6.032, 6.549, 22.207], [0.834, 9.797, 19.043], [2.55, 6.429, 23.933], [2.915, 10.187, 23.119], [3.217, 1.257, 17.802], [1.298, 3.148, 19.189], [4.652, 2.714, 17.978], [1.478, 7.878, 20.95], [3.304, 4.307, 17.545], [-0.704, 9.936, 24.146], [8.524, 10.139, 19.004], [2.404, 7.257, 11.229], [3.155, 6.449, 15.011], [6.605, 8.378, 17.153], [4.969, 2.4, 16.058], [8.932, 4.87, 21.078], [7.97, 8.744, 14.864], [9.591, 5.501, 15.201], [0.544, 1.403, 17.527], [6.336, 6.898, 14.35], [1.883, 7.27, 15.605], [5.276, 6.218, 16.734], [8.859, 4.134, 12.132], [6.332, 0.117, 13.854], [7.371, 2.841, 15.431], [9.29, 6.454, 13.881], [8.808, 3.126, 19.138], [4.526, -0.148, 15.912], [1.771, 2.905, 15.89]]}, "run_times": ["melt and quench of 2 cells with the learned potential PET-MAD, 64 runs (163 atoms): 2,195 to 5,053 s each on 4 vCPUs (AMD EPYC, Intel Xeon).", "r²SCAN relaxation, 128 runs (163 atoms): 127 to 901 s each on 16 vCPUs (AMD EPYC, Intel Xeon).", "HSE06 single point, 4 runs (163 atoms): 440 to 866 s each on 16 vCPUs (AMD EPYC, Intel Xeon)."]}